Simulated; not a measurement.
{"formula": "SbNS", "space_group": "P2_1/c", "property": "relaxed structure and formation energy", "method": {"name": "r²SCAN+rVV10", "program": "dft", "known_error": "On layered crystals in our tests, it missed measured formation enthalpies by 0.08 eV per atom and volumes by 1.9% on average. Its competing phases and elements may have used any of our builds. Put on one zero, their energies agreed within 0.13 meV per atom in nine of ten, but about one magnetic run in fifty ended in another state."}, "notes": ["The values with spin–orbit coupling rest on a further run, with no atom moved. All the others leave it out.", "The hull is built from a list of measured and predicted phases of these elements, in the same method. Most of those were relaxed by a learned potential and then loosely by DFT, which in a few left the potential's cell as it was.", "The formation energy is relative to rhombohedral Sb, N₂ molecules and orthorhombic S₈.", "Our list of phases has no other structure of this formula, so none was compared.", "The gap in r²SCAN+rVV10 is typically 20 to 30% too narrow, by our tests."], "caution": "Some of these results are doubtful; see the notes after them.", "values": {"formation_energy_eV_per_atom": -0.103, "energy_above_hull_meV_per_atom": 90, "cohesive_energy_eV_per_atom": 3.66, "band_gap_eV": 1.49, "gap_is_direct": false, "least_direct_gap_eV": 1.87, "density_g_per_cm3": 3.06, "volume_Å3_per_atom": 30.41, "magnetic_order": "none", "formation_energy_with_spin_orbit_eV_per_atom": -0.1, "band_gap_with_spin_orbit_eV": 1.39, "least_direct_gap_with_spin_orbit_eV": 1.83, "dimensions_of_bonding": 2, "is_polar": false, "nearest_neighbours_Å": {"N–N": 1.09, "Sb–S": 2.43}, "neighbours": {"Sb": "2 S at 2.43 and 2.49 Å (99° apart) and 1 Sb at 2.91 Å [1 more S at 3.60 Å]", "N": "1 N at 1.09 Å", "S": "2 Sb at 2.43 and 2.49 Å (107° apart)"}, "lowest_mixture_of_other_formulas": [{"formula": "Sb2S3", "space_group": "Pnma", "share_of_atoms": 0.556, "formation_energy_eV_per_atom": -0.319, "structure_is_from": "the Materials Project"}, {"formula": "N2", "space_group": "P4_2/mnm", "share_of_atoms": 0.333, "formation_energy_eV_per_atom": -0.047, "structure_is_from": "the Materials Project"}, {"formula": "Sb", "share_of_atoms": 0.111}], "energy_above_that_mixture_meV_per_atom": 90}, "structure": {"cell": {"a": 11.352, "b": 5.011, "c": 8.609, "beta": 131.83}, "sites": [["Sb", "4e", 0.0964, 0.1656, 0.1858], ["N", "4e", 0.4972, 0.1066, -0.016], ["S", "4e", 0.1563, 0.6841, 0.9346]], "relaxed_in": "r²SCAN+rVV10", "before_relaxation": {"source": "a calculated one from the Alexandria database", "space_group": "P2_1/c", "cell": {"a": 10.31, "b": 5.211, "c": 8.677, "beta": 109.1}, "sites": [["Sb", "4e", 0.0878, 0.1665, 0.1319], ["N", "4e", 0.4636, 0.0516, 0.0243], ["S", "4e", 0.1287, 0.6398, 0.8662]]}}, "notes_on_the_results": {"notes": ["DFT reaches this structure both by itself and after a learned potential has taken the relaxation's first steps. Its relaxation looked for no distortion of lower symmetry, except any that an order of spins or orbitals brings. A separate calculation of its harmonic phonons, in the same method, gave an imaginary mode. That may mean that the crystal would distort at 0 K. These values are for the structure as given.", "The crystal's relaxation moved far from the starting structure.", "The strongest bonds, judged by their lengths, form layers and separate N₂ groups, and the shortest contact between those is Sb–N at 3.61 Å.", "No moments survive from a start with parallel spins.", "The band gap is indirect, from the zone-boundary point k = (0.5, 0.5, −0.5) to Γ. The least direct gap lies at the zone-boundary point k = (0.5, 0, 0). Here k is in the reciprocal axes of the conventional cell."]}, "run_times": {"relaxation_and_ground_state": ["The learned potential PET-MAD, first guess at the structure, which DFT may not use (12 atoms): 14 s on 4 vCPUs (AMD EPYC).", "r²SCAN+rVV10 single point, 3 runs (12 atoms): from 7 s (16 k-points) to 15 s (24 k-points, spin-polarised) on 4 vCPUs (AMD EPYC), summing to 36 s.", "r²SCAN+rVV10 relaxation, 4 runs (12 atoms): from 5 s (24 k-points, 2 steps) to 24 s (120 k-points, 7 steps) on 16 vCPUs (AMD EPYC), summing to 60 s.", "r²SCAN+rVV10 relaxation, 2 runs (12 atoms, 16 k-points): 11 s (2 steps) and 53 s (18 steps) on 4 vCPUs (AMD EPYC).", "r²SCAN+rVV10 single point with band energies, 3 runs (12 atoms, 24 k-points): from 8 s (bands at 27 k-points) to 12 s (bands at 84 k-points) on 16 vCPUs (AMD EPYC), summing to 29 s.", "r²SCAN+rVV10 single point with band energies, 3 runs (12 atoms, 24 k-points): from 9 s (bands at 8 k-points) to 13 s (bands at 6 k-points) on 4 vCPUs (AMD EPYC), summing to 35 s.", "r²SCAN+rVV10+SOC single point with band energies (12 atoms, 16 k-points, bands at 14 k-points): 12 s on 16 vCPUs (AMD EPYC).", "Together these used 37 vCPU-minutes."]}}